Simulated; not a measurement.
{"film": "amorphous In–Ga–Zn oxide (In:Ga:Zn = 1:4:1)", "defect": "an oxygen vacancy", "method": "Plane-wave PAW DFT in VASP 6.6.1, with the potentials In_d, Ga_d_GW, Zn, O and H, at 450 eV, in a periodic amorphous cell of about 72 metal atoms, made self-consistent at the one k-point (¼, ¼, ¼). Each run begins with a rough one in PBEsol, which in a charged cell gives a BRMIX warning, as it starts from neutral atoms. Every run is a single point at a structure that r²SCAN relaxed in our DFT code, in a cell that a learned potential had quenched. A defect's structure is a minimum from a search about one site. It needn't be the lowest there, nor its charge the stable one. The cell has one defect for about 100 O, and a uniform background cancels any charge. Its O are matched to the perfect film's by the least movement, which also names any vacant site, and a distance from the defect is from the nearest of that site and its H. The O K edge is the absorption of X-rays by one O's 1s electron, in the dipole approximation, as the mean of three polarisations. The cell is made self-consistent, without spin, with a whole 1s electron or half of one taken from that O and from the cell, in the meta-GGA r²SCAN or LAK. With that density held, the empty levels are found at four special k-points. A line's energy is its level, plus the cost in total energy of the whole hole in the same functional, plus one constant for each method, which puts crystalline ZnO's highest peak at 537.6 eV, the median of seven published spectra, which span 1.1 eV. Lines are Gaussians, 1 eV wide at half height, and there are no vibrations or excitations of a second electron. Everything is for 528 to 548 eV. The edge is where the cross-section first reaches 0.25 Mb, the mean energy is weighted by it, and a peak is a maximum that stands out by 3% of the highest. An initial-state shift is the depth of r²SCAN's 1s level with no hole, less the mean in the perfect cell. For that, the levels of the half of the atoms that lie furthest from the defect are aligned with the perfect cell's. The O is the hydroxyl's, or at a vacancy the one within 4 Å whose level the vacancy changes most, up or down. It's compared with the O at the same site of the perfect film. A film's spectrum would be the mean over all its O. In, Ga and Zn count as bonded to O within 2.65, 2.35 and 2.5 Å, and to H within 2.45, 2.2 and 2.25, and H to O within 1.3.", "film's_making": "The film is modelled by 8 cubic, periodic and stoichiometric cells of 174 atoms, with no surface and no hydrogen of their own. A learned potential cooled each from a melt, at 10 K/ps from 1,900 to 700 K, at no pressure. r²SCAN relaxed the cells to zero pressure, though a cube keeps a shear stress of about 1 GPa, and aged them: it put a vacancy (neutral, and +2) or a proton at each O, or a hydride beside each metal atom, relaxed, undid that and relaxed again, and kept any form that was over 0.04 eV lower with no O–O or metal–metal bond. A wider search can still find lower ones. A sputtered or ALD film isn't made so, and its structure may differ.", "known_errors": "At three sites in r²SCAN with a whole hole, a 3×3×3 mesh in place of the four k-points changed the cross-section by 1% on average, and moved the edge and peaks by at most 0.1 eV, though a faint peak can come or go. No larger cell was tried, and no second code has repeated a spectrum.", "lab_check": "Six measured peaks of crystalline β-Ga₂O₃, In₂O₃ and Mg(OH)₂ were compared with our nearest ones. On the scale that we had fixed beforehand, from the highest peaks of ZnO and MgO, r²SCAN's with a whole hole were 1.0 eV off on average, or 30% of the peaks' spacing, which misses our bar of 15%. That matched different peaks of MgO, so after seeing the spectra we set the scale here on ZnO alone. On it the miss is 0.5 eV (15%) with a whole hole in either functional, which is no fresh test. Half a hole does as well on the oxides, but gives no separate first peak in the hydroxide. The heights weren't checked, and we found no measured spectrum of a film like these or of a defect.", "series": "O K edges: oxygen vacancies in amorphous In–Ga–Zn oxide (In:Ga:Zn = 1:4:1)", "cell": {"name": "cell 8, site 82", "atoms_with_no_defect": "In12 Ga48 Zn12 O102", "side_Å": 12.8, "film's_density_g/cm³": 5.53}, "charge": "0", "metals_about_the_vacant_site_in_the_perfect_film": "Ga3", "atoms_within_4_Å_of_the_defect_or_described_below,_by_their_numbers_in_this_cell,_xyz_in_Å": "the vacant site: 0.00 0.00 0.00; Ga 59: 1.18 0.40 0.88; Ga 33: -1.29 0.40 1.09; O 87: 2.10 0.75 -0.70; Ga 16: 1.37 -0.44 -2.02; O 152: 0.25 0.96 -2.65; O 120: 2.02 -1.90 -0.82; O 92: -0.44 -2.42 1.54; O 83: -2.14 -0.37 -2.03; O 132: -1.22 2.38 1.32; O 167: 2.15 -0.80 1.93; O 127: -0.89 0.15 2.95; O 135: -3.08 0.20 0.61; O 104: 1.61 1.86 2.17; Ga 40: -1.55 1.22 -2.63; Ga 42: 2.09 2.51 -1.19; Ga 35: 1.35 -2.41 2.17; O 107: 0.55 -1.98 -2.90; Ga 47: -0.91 3.52 -0.13; Ga 26: -3.42 -1.08 -0.70; O 161: 0.92 3.58 -0.25; O 166: -1.53 2.93 -1.78; Ga 49: 0.33 1.45 3.50; O 105: -2.49 -2.74 -1.02; In 2: -1.53 -2.26 -2.83", "O": "atom 135", "is": "the most changed O within 4 Å", "neighbours_(and_how_many_O_each_metal_has)": "Ga at 1.86 Å (5 O), Ga at 1.86 Å (3 O)", "from_the_defect_Å": 3.15, "in_the_perfect_film": "Ga at 1.83 Å (4 O), Ga at 1.87 Å (5 O), Ga at 2.26 Å (6 O)", "moved_from_there_Å": 0.14, "initial-state_shift_in_r²SCAN_eV": -0.38, "of_which_the_change_from_the_perfect_film_eV": -0.27, "absorption_in_the_perfect_film": {"cross-section_in_Mb_at_every_0.5_eV_from_528_eV": {"r²SCAN, whole hole": "0.00 0.00 0.00 0.00 0.00 0.00 0.02 0.09 0.21 0.40 0.60 0.79 1.01 1.32 1.52 1.23 0.79 0.61 0.62 0.60 0.59 0.59 0.53 0.54 0.57 0.49 0.43 0.39 0.35 0.32 0.33 0.37 0.37 0.36 0.39 0.41 0.40 0.38 0.36 0.34 0.31", "r²SCAN, half a hole": "0.00 0.00 0.00 0.00 0.00 0.01 0.03 0.07 0.13 0.26 0.48 0.68 0.83 1.12 1.52 1.56 1.14 0.95 0.89 0.79 0.79 0.77 0.73 0.72 0.68 0.63 0.57 0.48 0.43 0.41 0.43 0.42 0.40 0.44 0.47 0.46 0.44 0.43 0.41 0.36 0.34", "LAK, whole hole": "0.00 0.00 0.00 0.00 0.00 0.00 0.03 0.11 0.24 0.41 0.57 0.77 1.00 1.31 1.49 1.19 0.77 0.58 0.58 0.57 0.56 0.56 0.51 0.52 0.56 0.50 0.42 0.37 0.33 0.32 0.33 0.37 0.36 0.35 0.38 0.39 0.39 0.38 0.35 0.33 0.31"}, "peaks_in_eV_(and_Mb)": {"r²SCAN, whole hole": "534.9 (1.52), 539.9 (0.58), 545.4 (0.41)", "r²SCAN, half a hole": "535.3 (1.62), 545.0 (0.47)", "LAK, whole hole": "534.9 (1.49), 540.0 (0.56), 545.5 (0.39)"}, "edge_eV": {"r²SCAN, whole hole": 532.12, "r²SCAN, half a hole": 532.46, "LAK, whole hole": 532.04}, "mean_energy_eV": {"r²SCAN, whole hole": 538.41, "r²SCAN, half a hole": 538.74, "LAK, whole hole": 538.39}}, "absorption_with_the_defect": {"cross-section_in_Mb_at_every_0.5_eV_from_528_eV": {"r²SCAN, whole hole": "0.00 0.00 0.00 0.00 0.00 0.01 0.04 0.18 0.43 0.57 0.67 0.85 1.07 1.17 0.92 0.70 0.71 0.80 0.78 0.67 0.63 0.57 0.54 0.58 0.51 0.43 0.40 0.38 0.39 0.42 0.42 0.37 0.36 0.39 0.40 0.38 0.37 0.36 0.37 0.39 0.38", "r²SCAN, half a hole": "0.00 0.00 0.00 0.00 0.01 0.02 0.06 0.18 0.40 0.60 0.67 0.72 0.93 1.19 1.11 0.87 0.86 0.97 0.97 0.94 0.86 0.75 0.72 0.69 0.61 0.55 0.48 0.47 0.52 0.52 0.46 0.42 0.45 0.48 0.46 0.44 0.41 0.43 0.45 0.43 0.42", "LAK, whole hole": "0.00 0.00 0.00 0.00 0.00 0.01 0.05 0.20 0.43 0.54 0.67 0.87 1.07 1.15 0.91 0.69 0.68 0.76 0.74 0.64 0.61 0.54 0.52 0.57 0.51 0.41 0.38 0.36 0.38 0.41 0.41 0.37 0.35 0.37 0.39 0.37 0.36 0.35 0.36 0.38 0.38"}, "peaks_in_eV_(and_Mb)": {"r²SCAN, whole hole": "534.4 (1.18), 536.7 (0.81), 539.5 (0.58), 542.7 (0.42), 544.8 (0.41)", "r²SCAN, half a hole": "534.6 (1.21), 536.7 (0.98), 542.3 (0.53), 544.5 (0.48)", "LAK, whole hole": "534.3 (1.16), 536.7 (0.77), 539.5 (0.57), 542.7 (0.42), 544.9 (0.39)"}, "edge_eV": {"r²SCAN, whole hole": 531.65, "r²SCAN, half a hole": 531.69, "LAK, whole hole": 531.6}, "mean_energy_eV": {"r²SCAN, whole hole": 538.45, "r²SCAN, half a hole": 538.68, "LAK, whole hole": 538.42}}, "change_from_the_perfect_film_eV": {"edge": {"r²SCAN, whole hole": -0.48, "r²SCAN, half a hole": -0.77, "LAK, whole hole": -0.44}, "mean energy": {"r²SCAN, whole hole": 0.04, "r²SCAN, half a hole": -0.06, "LAK, whole hole": 0.03}}, "run_times": ["r²SCAN ground state, with core levels and field gradients, in VASP, 2 runs (173 to 174 atoms): 799 to 1,038 s each on 16 vCPUs (AMD EPYC).", "r²SCAN single point with a core hole, and its absorption at that density, in VASP, 2 runs (173 to 174 atoms): 3,018 to 3,538 s each on 16 vCPUs (AMD EPYC, Intel Xeon).", "r²SCAN single point with half a core hole, and its absorption at that density, in VASP, 2 runs (173 to 174 atoms): 2,342 to 2,680 s each on 16 vCPUs (Intel Xeon).", "LAK single point with a core hole, and its absorption at that density, in VASP, 2 runs (173 to 174 atoms): 2,105 to 2,861 s each on 16 vCPUs (AMD EPYC).", "LAK ground state, with core levels and field gradients, in VASP, 2 runs (173 to 174 atoms): 849 to 927 s each on 16 vCPUs (AMD EPYC)."]}